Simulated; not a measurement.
{"formula": "SrSnVO5", "space_group": "C2/c", "property": "magnetic ordering temperature, exchange couplings and magnons", "method": {"name": "r²SCAN+U (U = 1 eV on V) fit to collinear orders' energies, with a classical Monte Carlo", "program": "The DFT code and UppASD 6.0.2", "known_error": "On oxides and fluorides with a U it was mostly too low, and came within a quarter of the measured ordering temperature for 7 of 9 in our first test but only 1 of 11 in a second, where it gave 0.1 to 2 times the measured one, and it was far too high for a ferromagnetic iodide."}, "notes": ["The couplings are from the energies of collinear orders, with the relaxed crystal held. 16 runs were made, in cells of up to 32 atoms. The k-meshes have 24 to 45 points.", "The magnons are from linear spin-wave theory without anisotropy.", "The Curie–Weiss temperature is much rougher than an ordering temperature, and can have the wrong sign where couplings compete.", "A coupling's neighbours are the number of such pairs that an atom of its first site has, on average.", "With the same couplings, quantum spins S would have mean-field and Curie–Weiss temperatures (S + 1)/S times as large as these classical ones.", "With a U the couplings and magnons may still be too strong. Classical spins order too low, which can hide that in the temperature.", "The values leave out spin–orbit coupling.", "The remaining notes are on the crystal's structure and ground state.", "r²SCAN+U can choose the wrong magnetic order, or give one to a crystal that really has none.", "A U can give moments to a compound with one d electron that really has none, as it does the metal SrVO₃, and VO₂, whose ions really pair."], "caution": "Some of these results are doubtful; see the notes after them.", "values": {"neel_temperature_K": 8.6, "mean_field_temperature_K": 18, "curie_weiss_temperature_K": -16, "model_keeps_the_order": true, "magnon_bandwidth_meV": 10, "fastest_magnon_speed_km_per_s": 5.2, "slowest_magnon_speed_km_per_s": 0.38, "mean_spins_with_what_they_induce_μB": {"V": 1.0}, "chief_couplings": [{"pair": "V–V", "distance_Å": 4.19, "neighbours": 2, "spins": "opposed", "J_meV": -1.92}, {"pair": "V–V", "distance_Å": 5.03, "neighbours": 2, "spins": "opposed", "J_meV": -0.28}, {"pair": "V–V", "distance_Å": 5.84, "neighbours": 4, "spins": "parallel", "J_meV": 0.08}, {"pair": "V–V", "distance_Å": 6.01, "neighbours": 2, "spins": "opposed", "J_meV": 0.13}, {"pair": "V–V", "distance_Å": 6.82, "neighbours": 2, "spins": "parallel", "J_meV": 0.04}, {"pair": "V–V", "distance_Å": 7.08, "neighbours": 2, "spins": "opposed", "J_meV": -0.15}, {"pair": "V–V", "distance_Å": 7.35, "neighbours": 2, "spins": "parallel", "J_meV": -0.05}]}, "structure": {"cell": {"a": 6.817, "b": 9.485, "c": 7.347, "beta": 111.8}, "sites": [["Sr", "4e", 0, 0.332, 0.25], ["Sn", "4a", 0, 0, 0], ["V", "4e", 0, 0.6808, 0.25], ["O", "4e", 0, 0.0769, 0.25], ["O", "8f", 0.1003, 0.2029, 0.6107], ["O", "8f", 0.1787, 0.4372, 0.9215]], "relaxed_in": "r²SCAN+U (U = 1 eV on V)", "starting_structure": "a calculated one from the Alexandria database"}, "ground_state": {"method": "r²SCAN+U", "program": "dft", "energy_above_hull_meV_per_atom": 54, "magnetic_order": "antiferromagnetic"}, "notes_on_the_results": {"notes": ["They are fitted to E = −Σ J e·e over pairs of unit vectors, so a positive J favours parallel spins. There are 7 couplings, out to 7.3 Å, which take in those of longer bonds. The fit has no separate term for one bond within that reach. The fit misses the energies by 0.01 meV per spin, where those energies span 4.5 meV per spin.", "All of one atom's couplings add up to: V +4.74 meV. In such a sum each counts as positive where it favours this order. In the model, parallel spins lie 4.4 meV per spin above this order, with the structure held.", "In the model this order is stable against every small turn, so no spiral, canting or other order lies lower.", "In one direction its order has next to no stiffness, since its layers or chains are hardly coupled or since couplings cancel, and a lone layer or chain of such spins never quite orders. So the Monte Carlo's figure is only an estimate: the temperature at which the order spreads across the finite sample that was simulated, or across one of its layers. Whether and where the real crystal orders would depend on its anisotropy and on quantum fluctuations, which are left out."]}, "run_times": {"this_property": ["r²SCAN+U single point, 2 runs (16 atoms, 45 k-points, spin-polarised): 33 s each on 4 vCPUs (AMD EPYC).", "r²SCAN+U single point, 14 runs (32 atoms, 24 k-points, spin-polarised): 11 to 28 s each on 16 vCPUs (AMD EPYC), summing to 4.2 min.", "UppASD, classical Heisenberg Monte Carlo temperature scan with the model's ground state and spin waves (2 spins and 16 couplings per cell, supercells of some thousands of spins): 19 s on 16 vCPUs (AMD EPYC).", "Together these used 76 vCPU-minutes."]}}